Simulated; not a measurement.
{"formula": "Pt7Cu", "space_group": "Fm-3m", "property": "Raman spectrum", "method": {"name": "harmonic modes at Γ, from force constants by perturbation theory in r²SCAN", "program": "The DFT code, with our own scripts for the modes and their symmetries", "known_error": "In our tests on 8 metals, half of 23 measured Raman lines were met within 2.1%, but three were 13 to 15% off."}, "notes": ["The k-points can move a metal's low modes far: in our tests a denser mesh raised one by half in one metal, and made a large imaginary one real in another.", "The values leave out spin–orbit coupling."], "structure": {"cell": {"a": 7.806}, "sites": [["Pt", "4a", 0, 0, 0], ["Pt", "24d", 0, 0.25, 0.25], ["Cu", "4b", 0.5, 0.5, 0.5]], "relaxed_in": "r²SCAN", "starting_structure": "a measured one from the Crystallography Open Database"}, "values": {"lines_allowed_by_symmetry": 0, "strongest_line_cm-1": null, "strongest_line_percent_of_area": null, "strongest_line_efficiency_1e-9_per_cm_per_sr": 0, "total_efficiency_1e-9_per_cm_per_sr": 0, "lines": [], "optical_modes_by_where_symmetry_allows_them": {"infrared": "4T1u", "neither Raman nor infrared": "A2u + Eu + 2T2u"}}, "ground_state": {"method": "r²SCAN", "program": "dft", "energy_above_hull_meV_per_atom": 0, "magnetic_order": "none"}, "notes_on_the_results": {"notes": ["There is no first-order Raman line. Weaker scattering by pairs of phonons isn't calculated.", "A separate calculation of its harmonic spectrum, by frozen waves, found no imaginary mode at its own wavevectors."]}, "run_times": {"this_property": ["r²SCAN DFPT Γ-point phonons with their ground state (8 atoms, 9×9×9 k-mesh): 11 min on 16 vCPUs (Intel Xeon)."]}}